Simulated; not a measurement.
{"formula": "LaCe3B24", "space_group": "P4/mmm", "property": "magnetic ground state among collinear orders", "method": {"name": "r²SCAN", "program": "dft", "known_error": "On compounds of Ce, Yb and the actinides in our tests, it told rightly whether a magnet has a net moment or is an antiferromagnet in 29 of 41, and gave moments to 30 of 43 that have no magnetic order. Its competing phases and elements may have used any of our builds. Put on one zero, their energies agreed within 0.13 meV per atom in nine of ten, but about one magnetic run in fifty ended in another state."}, "notes": ["The moments are spins alone, and a site's is that within a sphere whose radius is about 0.4 of its atom's shortest bond.", "A label such as Ce1 counts that element's sites, in the structure's order.", "r²SCAN leaves the 4f electron of trivalent Ce at the Fermi level, which can make an insulator a metal. A partly filled 4f shell has several states in r²SCAN, and a calculation can end in one that is up to 0.1 eV per atom above the lowest.", "r²SCAN can give a metal moments that are too large, or that the real one lacks, and can choose the wrong order.", "The moment on Ce is the spin alone, without the orbital moment, which opposes the spin and is usually larger."], "caution": "Some of these results are doubtful; see the notes after them.", "structure": {"cell": {"a": 4.138, "c": 16.553}, "sites": [["La", "1a", 0, 0, 0], ["Ce", "1b", 0, 0, 0.5], ["Ce", "2g", 0, 0, 0.2508], ["B", "2h", 0.5, 0.5, 0.0502], ["B", "2h", 0.5, 0.5, 0.2005], ["B", "2h", 0.5, 0.5, 0.3001], ["B", "2h", 0.5, 0.5, 0.4502], ["B", "8t", 0.1997, 0.5, 0.1255], ["B", "8t", 0.1995, 0.5, 0.3752]], "relaxed_in": "r²SCAN", "starting_structure": "a calculated one from the Materials Project"}, "values": {"magnetic_order": "antiferromagnetic", "kind_of_order_is_decided_in_this_method": false, "net_moment_μB_per_formula_unit": 0.0, "site_moments_μB": {"Ce1": [1.01, -1.01], "Ce2": [1.01, -1.01]}, "list_of_orders": [{"order": "the ground state's order (spins opposed in all of the Ce1–Ce2 pairs at 4.13 Å, all of the Ce1–Ce1 pairs at 4.14 Å and all of the Ce2–Ce2 pairs at 8.30 Å)", "energy_meV_per_magnetic_atom": -2.9}, {"order": "spins opposed in all of the Ce1–Ce2 pairs at 4.13 Å, all of the Ce1–Ce1 pairs at 4.14 Å and none of the Ce2–Ce2 pairs at 8.30 Å", "energy_meV_per_magnetic_atom": -2.4}, {"order": "parallel spins", "energy_meV_per_magnetic_atom": 0}]}, "ground_state": {"method": "r²SCAN", "program": "dft", "energy_above_hull_meV_per_atom": 0}, "notes_on_the_results": {"notes": ["By their coarse meshes of k-points, the list's energies can be several meV off.", "The magnetic order is undecided, since the lowest states are too close to rank with confidence. One of them has a net moment of 3.3 μB per formula unit, and the values are for another. Spins are opposed in all of the Ce1–Ce2 pairs at 4.13 Å and in all of the Ce1–Ce1 pairs at 4.14 Å.", "This is the lowest state found from 14 collinear starts. The list's distances and energies, per Ce, are from rougher runs with fewer k-points, on the structure relaxed from parallel spins. With the two compared states relaxed and with the full k-points, this state lies 1.2 meV per Ce below parallel spins. The list leaves out further states, from 0.0 up.", "The search for the ground state has two passes, and its times and messages cover both. That descent is used where it ends clearly lower. The competing phases had no such descent, so a magnetic one may have a lower state too, which would raise the crystal against it. Other runs, those with parallel spins too, may have ended in higher fillings of the orbitals with no warning, so the differences between the magnetic orders can be off either way.", "The filling of the orbitals can lower the symmetry, and so split sites and k-points that would be equivalent. The space group, polarity and names of k-points here are those of the structure with any slight distortion averaged out."]}}